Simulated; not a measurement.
{"formula": "ScSe5", "space_group": "Cmcm", "property": "Seebeck coefficient against doping and temperature", "of": {"carriers": "holes"}, "method": {"name": "Boltzmann equation at a constant relaxation time, on r²SCAN's bands with spin–orbit coupling and without rVV10", "program": "The DFT code and BoltzTraP2 26.3.1", "known_error": "In our tests on six undoped semimetals at 300 K, it had the wrong sign in four, and missed the measured coefficients by 9 to 177 μV/K. In later tests with the DFT code on ScAs and WSi₂, whose bands overlap by over 1 eV, it had the right signs, and missed their small coefficients by up to 7 μV/K. Our only test on a doped crystal whose bands overlap by over 0.1 eV in r²SCAN was Cu₃SbSe₄, which is really a semiconductor, and there it missed measured coefficients by up to 340 μV/K."}, "notes": ["Each mass is that of one parabolic band with as many holes and the same conductivity or Seebeck coefficient. Those are of the holes alone, and count the undoped crystal's own among them. The Seebeck mass is null where no such band was found.", "While one sign of carrier conducts, the coefficient depends on how the relaxation time changes with energy, and not on its length. The second set of values has scattering in proportion to the density of states, which in doped crystals missed measurements by more, nearly always falling short, and sometimes had the wrong sign. Among undoped semimetals it had the measured sign in CoSi, NbP, NbAs, TaAs and ScAs, but on r²SCAN's bands not in Fe₂VAl.", "Doping only moves the Fermi level in the static crystal's bands, which is crude at 10²¹ per cm³. Phonon drag and polarons are left out, and whether the crystal can be so doped or so heated isn't calculated."], "caution": "Some of these results are doubtful; see the notes after them.", "values": {"seebeck_coefficient_microvolt_per_K": null}, "structure": {"cell": {"a": 3.52, "b": 14.296, "c": 12.259}, "sites": [["Sc", "4c", 0, 0.1765, 0.25], ["Se", "4c", 0, 0.82, 0.25], ["Se", "8f", 0, 0.2835, 0.0632], ["Se", "8f", 0, 0.449, 0.6554]], "relaxed_in": "r²SCAN+rVV10", "starting_structure": "a calculated one from the Alexandria database"}, "ground_state": {"method": "r²SCAN+rVV10", "program": "dft", "energy_above_hull_meV_per_atom": 128, "magnetic_order": "none"}, "notes_on_the_results": {"notes": ["The interpolation misses further points by about 13 meV, which is more than our check allows. So the figures are only a guide, and aren't counted as this crystal's values.", "The undoped crystal's own electrons and holes change the coefficient by 10 μV/K or more up to 10²¹ per cm³ at 300 K, up to 10²¹ at 600 K and up to 10²¹ at 900 K, and the second set's often at heavier doping and lower temperature too. Those values hang on the overlap, and on giving electrons and holes the same relaxation time. r²SCAN can close a real gap.", "The bands have an overlap of 1.43 eV, against an overlap of 1.44 eV without spin–orbit coupling. A narrow gap or an overlap can change much with the method, and these results with it.", "Within 0.3 eV of their top, the valence bands have maxima at Γ (one valley), at the zone-boundary point k = (0, 0, 0.5) (one valley, 0.06 eV lower) and at a point near k = (0, 1, 0.14) (2 valleys, 0.15 eV lower). Here k is in the reciprocal axes of the conventional cell. Valleys with a barrier of under 15 meV between them count as one.", "BoltzTraP2 interpolated the bands from 809 k-points that symmetry leaves distinct, and misses further points in and around the overlap by about 13 meV.", "If the real crystal has a gap, even HSE06 may leave it too narrow or closed, since the structure was relaxed without one, which can move the bonds that set it.", "The undoped values hang on the overlap, and the coefficient above all on the assumption that electrons and holes have the same relaxation time.", "The values without an axis are for grains of all orientations side by side. It can conduct under 5% as well along b as it does at best, so the coefficient there is of little use, and a few carriers of the other sign can set it.", "The highest power factor is sought among the dopings of 10¹⁷ to 10²¹ per cm³ that give the coefficient the carriers' own sign, and leave the Fermi level within 0.5 eV of the overlap. At 300, 600 and 900 K it is still rising at one of those limits. At 300, 600 and 900 K its coefficient is under 100 μV/K in size, so the carriers' own conduction of heat would leave a poor thermoelectric."]}, "run_times": {"this_property": ["r²SCAN single point (12 atoms, 40 k-points): 13 s on 4 vCPUs (AMD EPYC).", "r²SCAN single point (12 atoms, 324 k-points): 10 s on 16 vCPUs (AMD EPYC).", "r²SCAN single point with band energies (12 atoms, 180 k-points, bands at 153 k-points): 26 s on 16 vCPUs (AMD EPYC).", "r²SCAN+SOC single point with band energies, 7 runs (12 atoms, 180 k-points): from 44 s (bands at 48 k-points) to 85 s (bands at 126 k-points) on 16 vCPUs, summing to 8.2 min.", "BoltzTraP2, band interpolation and Boltzmann transport (12 atoms, 19 bands, 809 irreducible k-points): 61 s on 4 vCPUs (AMD EPYC).", "BoltzTraP2, band interpolation and search for valleys (12 atoms, 19 bands, 809 irreducible k-points): 40 s on 4 vCPUs (AMD EPYC).", "Together these used 2.5 vCPU-hours."]}}